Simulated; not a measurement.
{"formula": "SnAs2Te4", "space_group": "Cmcm", "property": "band gap", "method": {"name": "HSE06, without phonons or spin–orbit coupling, but for the values that name the coupling", "program": "dft", "known_error": "In our tests on 27 semiconductors to which it gave under 1 eV, HSE06 missed the measured gap by 0.2 eV on average."}, "notes": ["HSE06's band edges were sought on its k-mesh, at points where the ground state's bands lie at or near their edges, and where its own levels pointed to a narrower gap. So a place that symmetry doesn't fix is usually taken from those bands, and is only rough.", "The change that spin–orbit coupling makes to the gap is from HSE06 made self-consistent with it.", "In our tests on 16 gaps under 4 eV, HSE06 with the coupling was 0.2 eV narrower than measured on average, and it can be 1 eV narrower in an ionic crystal.", "Coordinates of k are in the reciprocal axes of the conventional cell."], "caution": "Some of these results are doubtful; see the notes after them.", "values": {"band_gap_eV": 0.13, "gap_type": "indirect", "valence_top_at": "near k = (0, 0.58, 0)", "conduction_bottom_at": "zone-boundary point k = (0.5, 0.5, 0)", "least_direct_gap_eV": 0.4, "least_direct_gap_at": "near k = (0.06, 0.75, 0)", "band_gap_with_spin_orbit_eV": 0.0}, "structure": {"cell": {"a": 4.14, "b": 13.683, "c": 14.435}, "sites": [["Sn", "4c", 0, 0.0771, 0.25], ["As", "8f", 0, 0.3568, 0.055], ["Te", "4a", 0, 0, 0], ["Te", "4c", 0, 0.4293, 0.25], ["Te", "8f", 0, 0.271, 0.6174]], "relaxed_in": "r²SCAN+rVV10", "starting_structure": "a calculated one from the Alexandria database"}, "ground_state": {"method": "r²SCAN+rVV10", "program": "dft", "energy_above_hull_meV_per_atom": 64, "band_gap_eV": 0.0, "band_gap_with_spin_orbit_eV": 0.0, "magnetic_order": "none"}, "notes_on_the_results": {"notes": ["With the coupling, any gap is under 0.05 eV.", "The remaining notes are on the crystal's structure and ground state.", "Another structure of this formula, one built by analogy in space group R-3m, lies 33 meV per atom below the crystal.", "The ground state's bands, in r²SCAN+rVV10, touch or overlap only slightly, and that functional can close a real gap."]}, "run_times": {"this_property": ["HSE06 single point with band energies, 4 runs (14 atoms, 40 k-points): from 55 s (bands at 8 k-points) to 77 s (bands at 11 k-points) on 32 vCPUs (Intel Xeon), summing to 4.2 min.", "HSE06 single point with band energies, 8 runs (14 atoms): from 22 s (12 k-points, bands at 10 k-points) to 1.8 min (24 k-points, bands at 8 k-points) on 16 vCPUs, summing to 7.1 min.", "HSE06+SOC single point with band energies (14 atoms, 24 k-points, bands at 2 k-points): 7.3 min on 16 vCPUs (Intel Xeon).", "Together these used 6.1 vCPU-hours."]}}